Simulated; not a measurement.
{"material": "amorphous SiO₂/largely crystalline HfO₂ with an oxide layer of 75% Dy and 25% B", "family": "dipole layers between amorphous silica and largely crystalline hafnia", "design": {"dopant": "Dy", "codopant": "B", "share": 25}, "added_cations_1e14_per_cm2": {"B": 1.81, "Dy": 5.44}, "method": "Learned potentials made this structure. NEP89 quenched the two films, and PET-MAD relaxed them, and then, with every mass set to 25 u, melted the middle of the stack at 5000 K, held it at 3200 K for 4.5 ps, cooled it to 1400 K in 9 ps and then to 100 K, and relaxed it. r²SCAN in our DFT code at 500 eV (PAW, Γ point, dipole correction) then relaxed it for up to 12 steps, towards 0.12 eV/Å. Atoms tagged 0 stayed where the potentials put them, and those tagged 2 moved as one body. The undoped stacks' and crystalline oxides' values were calculated beforehand in our DFT code, with the same PAW files. A threshold shift is the vacuum step of a blank, which is the same stack with a layer of HfO₂, less this stack's. The learned potential is poor for open 4f shells, so it melted Y in place of Dy, and only the DFT relaxation tells the two apart. There Dy is trivalent, with its 4f electrons held in the core, so their levels are left out of the gap.", "check_against_measurements": "This method missed its check: for six elements, differences between mean shifts were 0.32 V off, where 0.25 was allowed and predicting no change gives 0.44. That supports a large change's direction, and not its size. The other quantities are unchecked. No measured shift was compared for B. Measured with Dy alone, in other stacks: about −0.25 V from a 1 nm cap, of which an unknown share reached the interface (Van Elshocht et al., Journal of Vacuum Science and Technology B 27, 209, 2009).", "limits": "There is no silicon channel, gate metal or fixed charge, and the layer was put at the interface by hand. The potentials have no explicit long-range electrostatics. PET-MAD's energies favour large dipoles more than r²SCAN's do, so it probably exaggerates differences between layers. The slab's free faces can set its gap. The melt's height is fixed by an assumed volume for each oxide, which the added thickness mostly repeats.", "note": "This is one small glass. Its step scatters from glass to glass by 0.6 to 1.2 V, depending on the layer, so only the mean of many is a prediction. A state's shares are as our DFT code divides it among the atoms, and another division would give other shares.", "caution": "Some of these results are doubtful; see the notes after them.", "zero_of_the_shifts": "The blank only adds HfO₂ to HfO₂, which should shift nothing, yet its vacuum step lies 0.26 ± 0.05 V from that of the stack with no layer, for an unknown cause. So the zero of these shifts is unsure by about that much, and those from the blank were mostly more negative than the measured ones. This layer's mean shift is negative from the blank and positive from the stack with no layer, so the calculation doesn't show which way it moves a threshold.", "threshold_shift_of_all_cells_V": {"mean": -0.259, "standard_error": 0.069, "cells": 128, "mean_from_the_stack_with_no_layer": 0.006}, "r2SCAN": {"vacuum_step_hafnia_less_silica_eV": -1.46, "slab_gap_eV": 3.946, "highest_filled_state_shares": {"Si": 0.03, "O": 0.95, "Hf": 0.0, "Dy": 0.01, "B": 0.0}, "lowest_empty_state_shares": {"Si": 0.0, "O": 0.41, "Hf": 0.59, "Dy": 0.0, "B": 0.0}, "threshold_shift_V": 0.608, "largest_force_left_eV_per_angstrom": 0.099, "dopants": {"B": {"effective_coordination_number": 3.38, "oxygen_bond_angstrom": 1.423, "share_of_its_oxygens_on_Si": 0.0, "share_of_its_oxygens_on_Hf": 0.86}, "Dy": {"effective_coordination_number": 5.52, "oxygen_bond_angstrom": 2.288, "share_of_its_oxygens_on_Si": 0.47, "share_of_its_oxygens_on_Hf": 0.6}}, "Si_O_Si_bridges": 42, "oxygens_on_one_Si": 12, "O_O_bonds": 0}, "structure_from_the_learned_potentials": {"cell_angstrom": [10.5, 10.5, 29.0], "elements": "Si O Si O O O O O O Si O O O O Si Si O Si O Si O O O O Si O Si Si O O Si O O Si Si Si O O O Si O Si O O O Si Si Si Si O O O O O O O O O O O Si Si O O Si O O Si O O O O O O O Hf Hf O O Hf O O O Hf O O Hf O Hf O O Hf O Hf O O Hf Hf O O Hf O O Hf O O O O Hf Hf Hf O O O O O Hf O Hf O O O O O O O O Hf Hf O O O Hf Hf Hf O O O O O O Hf Hf O Dy O O Dy O O O O B O B Dy O O Dy Dy O Dy O O", "tags": "00010100001101010001111001111001111101100101001000011001000111011110001111212111112121212121211111221211212122221112212222211211122122121222122211111111111111111111", "positions_angstrom": [[9.522, 5.212, 6.366], [1.116, 10.161, 7.576], [8.882, 2.516, 6.359], [1.536, 8.222, 9.608], [2.77, 6.05, 5.533], [8.123, 3.102, 12.24], [8.828, 3.955, 5.582], [6.67, 3.954, 8.932], [2.35, 8.626, 5.651], [1.227, 9.735, 5.986], [3.193, 4.642, 15.504], [9.146, 5.476, 12.359], [7.623, 1.512, 6.092], [4.15, 8.331, 9.997], [9.323, 7.994, 6.305], [3.368, 4.427, 9.108], [2.025, 3.406, 5.271], [4.542, 7.228, 8.816], [2.175, 1.933, 7.322], [2.715, 9.171, 10.207], [8.389, 1.015, 10.63], [0.898, 1.835, 9.576], [2.421, 2.286, 11.852], [5.944, 7.46, 7.998], [6.15, 8.318, 6.618], [2.688, 9.174, 11.838], [1.284, 6.266, 13.847], [10.453, 8.157, 9.299], [2.751, 0.087, 9.423], [8.635, 5.38, 7.733], [1.447, 2.0, 5.864], [7.312, 9.118, 10.216], [6.109, 2.119, 10.878], [6.297, 7.546, 16.622], [9.24, 4.045, 11.623], [1.438, 2.868, 10.753], [1.71, 0.561, 5.143], [4.253, 3.117, 9.378], [5.226, 6.262, 16.389], [3.375, 7.465, 6.102], [9.518, 6.581, 5.523], [7.418, 1.707, 11.78], [7.717, 8.217, 6.198], [4.219, 5.774, 9.474], [3.365, 7.484, 7.727], [2.111, 4.739, 6.247], [9.613, 6.931, 11.902], [8.258, 4.146, 8.708], [6.875, 0.624, 7.258], [3.033, 4.495, 7.542], [9.944, 7.774, 7.812], [0.466, 7.239, 12.767], [0.22, 3.402, 11.733], [5.924, 9.937, 6.71], [8.842, 2.826, 7.957], [9.876, 9.594, 9.764], [4.935, 7.755, 5.646], [0.576, 4.932, 6.745], [10.242, 9.147, 5.617], [9.868, 7.032, 10.32], [8.386, 10.215, 9.688], [5.784, 2.658, 9.392], [5.98, 1.523, 8.25], [8.475, 8.031, 12.302], [6.981, 8.205, 11.518], [9.029, 4.335, 10.069], [8.97, 2.42, 17.116], [1.67, 0.915, 8.474], [10.326, 1.927, 5.987], [8.086, 10.448, 8.103], [2.034, 4.219, 10.004], [6.117, 6.904, 11.227], [3.355, 0.302, 18.274], [6.614, 0.923, 18.356], [1.466, 4.692, 23.852], [3.766, 9.833, 16.468], [8.472, 6.137, 22.322], [3.051, 2.814, 17.362], [8.734, 5.692, 20.241], [10.2, 4.072, 20.112], [10.175, 10.002, 14.313], [1.633, 0.752, 20.241], [6.715, 2.301, 21.846], [8.947, 6.612, 18.538], [1.46, 2.248, 23.789], [0.805, 2.397, 15.466], [3.215, 3.544, 23.428], [2.98, 8.092, 17.311], [6.716, 3.551, 23.432], [4.746, 3.453, 19.143], [4.97, 9.942, 23.849], [3.291, 9.667, 19.952], [10.213, 7.544, 21.831], [1.806, 6.94, 18.698], [9.026, 8.474, 19.252], [4.9, 8.666, 19.922], [7.094, 1.702, 16.617], [3.014, 2.163, 19.268], [6.72, 10.271, 22.035], [8.472, 9.949, 23.846], [10.254, 10.033, 19.665], [3.22, 5.015, 22.037], [7.211, 7.847, 15.363], [4.476, 4.216, 17.091], [10.216, 10.27, 22.025], [0.24, 6.714, 17.629], [3.214, 2.294, 21.841], [1.166, 5.731, 20.175], [4.97, 0.885, 22.326], [10.219, 8.798, 23.415], [1.467, 0.882, 22.314], [10.208, 2.298, 21.835], [1.954, 10.362, 15.704], [7.048, 3.531, 17.886], [8.544, 2.968, 19.567], [8.468, 2.256, 23.798], [4.97, 6.133, 22.325], [8.489, 0.37, 20.252], [3.221, 8.796, 23.419], [6.73, 7.549, 21.84], [3.223, 7.542, 21.836], [3.221, 10.267, 22.028], [4.964, 4.694, 23.857], [1.543, 8.689, 19.704], [7.244, 0.848, 13.082], [1.469, 7.501, 23.784], [4.814, 1.049, 20.263], [3.283, 6.753, 15.761], [10.412, 0.69, 15.987], [8.479, 7.505, 23.797], [6.718, 5.022, 22.043], [0.009, 0.104, 17.862], [8.467, 0.889, 22.32], [1.468, 6.128, 22.318], [6.439, 2.423, 19.664], [4.962, 2.251, 23.802], [5.284, 0.661, 15.763], [4.974, 7.502, 23.795], [8.469, 4.699, 23.853], [10.218, 5.016, 22.032], [2.908, 5.535, 17.738], [6.724, 8.799, 23.425], [10.215, 3.545, 23.424], [1.47, 9.942, 23.839], [1.128, 4.007, 16.882], [2.87, 6.277, 13.382], [3.83, 8.479, 14.757], [2.17, 3.163, 13.817], [7.13, 7.066, 17.962], [5.59, 8.909, 17.182], [9.495, 4.523, 18.065], [1.362, 7.291, 15.12], [8.546, 3.371, 18.101], [5.54, 2.942, 15.783], [4.804, 1.851, 15.206], [4.377, 7.689, 12.402], [0.735, 4.856, 14.292], [3.816, 1.942, 14.367], [6.826, 9.318, 19.323], [1.614, 9.227, 13.901], [1.222, 3.216, 19.136], [7.88, 9.554, 14.135], [8.295, 0.368, 15.842], [6.132, 8.947, 12.685]]}, "structure_after_r2SCAN": {"cell_angstrom": [10.5, 10.5, 29.0], "elements": "Si O Si O O O O O O Si O O O O Si Si O Si O Si O O O O Si O Si Si O O Si O O Si Si Si O O O Si O Si O O O Si Si Si Si O O O O O O O O O O O Si Si O O Si O O Si O O O O O O O Hf Hf O O Hf O O O Hf O O Hf O Hf O O Hf O Hf O O Hf Hf O O Hf O O Hf O O O O Hf Hf Hf O O O O O Hf O Hf O O O O O O O O Hf Hf O O O Hf Hf Hf O O O O O O Hf Hf O Dy O O Dy O O O O B O B Dy O O Dy Dy O Dy O O", "tags": "00010100001101010001111001111001111101100101001000011001000111011110001111212111112121212121211111221211212122221112212222211211122122121222122211111111111111111111", "positions_angstrom": [[9.522, 5.212, 6.366], [1.116, 10.161, 7.576], [8.882, 2.516, 6.359], [1.569, 8.262, 9.577], [2.77, 6.05, 5.533], [8.127, 3.132, 12.236], [8.828, 3.955, 5.582], [6.67, 3.954, 8.932], [2.35, 8.626, 5.651], [1.227, 9.735, 5.986], [3.394, 4.767, 15.327], [9.212, 5.48, 12.348], [7.623, 1.512, 6.092], [4.185, 8.372, 9.953], [9.323, 7.994, 6.305], [3.36, 4.433, 9.108], [2.025, 3.406, 5.271], [4.542, 7.228, 8.816], [2.175, 1.933, 7.322], [2.753, 9.209, 10.158], [8.414, 1.045, 10.616], [0.859, 1.816, 9.555], [2.439, 2.243, 11.761], [5.944, 7.46, 7.998], [6.15, 8.318, 6.618], [2.756, 9.232, 11.777], [1.423, 6.319, 13.746], [10.483, 8.166, 9.284], [2.795, 0.126, 9.385], [8.635, 5.38, 7.733], [1.447, 2.0, 5.864], [7.326, 9.162, 10.22], [6.122, 2.122, 10.872], [6.54, 7.608, 16.455], [9.264, 4.047, 11.614], [1.425, 2.849, 10.712], [1.71, 0.561, 5.143], [4.255, 3.131, 9.383], [5.463, 6.356, 16.168], [3.375, 7.465, 6.102], [9.518, 6.581, 5.523], [7.437, 1.728, 11.768], [7.717, 8.217, 6.198], [4.194, 5.789, 9.491], [3.365, 7.484, 7.727], [2.111, 4.739, 6.247], [9.692, 6.919, 11.857], [8.258, 4.146, 8.708], [6.875, 0.624, 7.258], [3.033, 4.495, 7.542], [9.944, 7.774, 7.812], [0.539, 7.266, 12.704], [0.229, 3.377, 11.718], [5.924, 9.937, 6.71], [8.842, 2.826, 7.957], [9.89, 9.59, 9.775], [4.935, 7.755, 5.646], [0.576, 4.932, 6.745], [10.242, 9.147, 5.617], [9.947, 6.995, 10.277], [8.41, 10.235, 9.684], [5.782, 2.66, 9.389], [5.98, 1.523, 8.25], [8.567, 8.031, 12.229], [7.059, 8.203, 11.498], [9.042, 4.33, 10.062], [9.205, 2.502, 16.873], [1.67, 0.915, 8.474], [10.326, 1.927, 5.987], [8.086, 10.448, 8.103], [2.01, 4.212, 9.978], [6.175, 6.932, 11.155], [3.609, 0.412, 18.042], [6.845, 1.03, 18.121], [1.725, 4.85, 23.609], [3.97, 9.95, 16.243], [8.73, 6.295, 22.079], [3.277, 2.937, 17.128], [9.002, 5.84, 19.991], [10.45, 4.19, 19.879], [10.311, 10.122, 14.156], [1.898, 0.886, 20.006], [6.973, 2.46, 21.603], [9.156, 6.701, 18.265], [1.719, 2.407, 23.546], [1.034, 2.483, 15.299], [3.474, 3.703, 23.185], [3.217, 8.217, 17.136], [6.975, 3.71, 23.189], [4.99, 3.572, 18.897], [5.228, 10.101, 23.605], [3.549, 9.789, 19.73], [10.472, 7.702, 21.588], [2.045, 7.053, 18.498], [9.294, 8.566, 18.954], [5.163, 8.805, 19.679], [7.308, 1.807, 16.377], [3.252, 2.276, 19.016], [6.978, 10.429, 21.792], [8.731, 10.107, 23.603], [10.51, 10.106, 19.467], [3.478, 5.174, 21.793], [7.609, 7.821, 15.3], [4.717, 4.321, 16.883], [10.475, 10.429, 21.782], [0.502, 6.759, 17.424], [3.473, 2.452, 21.597], [1.449, 5.835, 19.968], [5.228, 1.044, 22.083], [10.478, 8.956, 23.171], [1.726, 1.041, 22.07], [10.467, 2.456, 21.592], [2.145, 10.458, 15.518], [7.295, 3.628, 17.646], [8.791, 3.067, 19.329], [8.726, 2.414, 23.555], [5.228, 6.292, 22.082], [8.74, 0.456, 20.014], [3.48, 8.955, 23.175], [6.988, 7.708, 21.597], [3.482, 7.701, 21.593], [3.48, 10.425, 21.785], [5.222, 4.853, 23.613], [1.794, 8.801, 19.514], [7.283, 0.888, 13.087], [1.728, 7.659, 23.541], [5.055, 1.194, 20.027], [3.496, 6.852, 15.618], [10.592, 0.811, 15.829], [8.738, 7.664, 23.554], [6.977, 5.18, 21.8], [0.283, 0.215, 17.685], [8.726, 1.048, 22.077], [1.727, 6.287, 22.075], [6.69, 2.532, 19.416], [5.221, 2.41, 23.559], [5.47, 0.781, 15.566], [5.233, 7.66, 23.552], [8.727, 4.858, 23.61], [10.477, 5.174, 21.789], [3.175, 5.662, 17.56], [6.983, 8.957, 23.181], [10.474, 3.704, 23.181], [1.729, 10.101, 23.596], [1.347, 4.168, 16.653], [2.963, 6.297, 13.179], [3.993, 8.544, 14.557], [2.351, 3.244, 13.673], [7.276, 7.177, 17.868], [5.823, 9.003, 16.897], [9.718, 4.614, 17.819], [1.568, 7.371, 14.99], [8.792, 3.462, 17.861], [5.745, 3.06, 15.556], [5.013, 1.97, 14.99], [4.443, 7.758, 12.316], [0.886, 4.927, 14.263], [4.035, 2.061, 14.141], [7.096, 9.421, 19.039], [1.714, 9.286, 13.773], [1.462, 3.349, 18.906], [8.067, 9.587, 14.053], [8.481, 0.376, 15.765], [6.256, 8.924, 12.703]]}, "notes_on_the_results": {"known_limit": "Where our DFT code holds a lanthanide's 4f shell in the core, it uses pslibrary's PAW files with an added f projector. That projector was set by agreement with VASP, so a repeat in VASP isn't wholly independent. "}, "run_times": ["melt and quench of 2 cells with the learned potential PET-MAD, 64 runs (164 atoms): 3,274 to 5,510 s each on 4 vCPUs (AMD EPYC).", "r²SCAN relaxation in our DFT code, 128 runs (164 atoms): 138 to 979 s each on 16 vCPUs (AMD EPYC, Intel Xeon).", "HSE06 single point in our DFT code, 4 runs (164 atoms): 504 to 807 s each on 16 vCPUs (AMD EPYC)."]}